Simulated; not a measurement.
{"formula": "Sr4Hf3O10", "space_group": "I4/mmm", "property": "surface energy and band edges", "of": {"face": "(1 0 1)", "terminations": ["half a plane of Sr, with O at 0.28 Å, Sr at 0.57 Å, O at 0.86 Å, Sr at 1.12 Å and O at 1.45 Å beneath it as cut", "half a plane of Sr, with O at 0.29 Å, Sr at 0.55 Å, O at 0.88 Å and HfO at 1.17 Å beneath it as cut"]}, "method": {"name": "r²SCAN on a slab", "program": "dft"}, "notes": ["The cut leaves half of one plane on each side, and a face that ends in a whole plane can have very different values.", "The cut breaks 26.5 Sr–O (2.76 to 2.92 Å) and 5.0 Hf–O (2.06 Å) bonds per nm², for the two new faces together.", "The slab's two sides differ, so its energy and stress are their means, and any pair of numbers is in the order of the terminations.", "The slab is bare and stoichiometric. A learned potential (PET-OMat) chose its cut and starting positions, from which r²SCAN relaxed it, with its middle held.", "The values leave out spin–orbit coupling.", "The remaining notes are on the crystal's structure and ground state.", "The gap in r²SCAN is typically 20 to 30% too narrow, by our tests."], "caution": "Some of these results are doubtful; see the notes after them.", "structure": {"cell": {"a": 4.112, "c": 29.123}, "sites": [["Sr", "4e", 0, 0, 0.2957], ["Sr", "4e", 0, 0, 0.4303], ["Hf", "2a", 0, 0, 0], ["Hf", "4e", 0, 0, 0.1424], ["O", "4c", 0, 0.5, 0], ["O", "4e", 0, 0, 0.0708], ["O", "4e", 0, 0, 0.2132], ["O", "8g", 0, 0.5, 0.1409]], "relaxed_in": "r²SCAN", "starting_structure": "a calculated one from the Materials Cloud three-dimensional crystals database, as copied in the data set Massive Atomic Diversity", "slab": {"atoms": 170, "thickness_A": 20.4, "surface_cell": {"a": 8.22, "b": 14.85, "gamma": 98.0}}}, "values": {"mean_surface_energy_J_per_m2": null, "ionisation_energy_eV": null, "electron_affinity_eV": null}, "ground_state": {"method": "r²SCAN", "program": "dft", "energy_above_hull_meV_per_atom": 30, "magnetic_order": "none"}, "notes_on_the_results": {"notes": ["More than 3.5 Å below the face, neighbouring atoms move 0.6 Å against each other as the slab relaxes, so it may no longer be a piece of this crystal. So its figures are unreliable, and none is given as a value.", "The remaining notes are on the crystal's structure and ground state.", "Another structure of this formula, one from the Materials Project in space group Cmce, lies 20 meV per atom below the crystal."], "on_the_method": {"known_error": "None applies, since it gives no value."}}, "run_times": {"this_property": ["The learned potential PET-OMat, first guess at the structure, which DFT may not use (17 atoms): 14 s on 4 vCPUs (AMD EPYC).", "The learned potential PET-OMat, screening and relaxations of candidate slabs, 4 runs: from 67 s (at most 128 atoms, 1 face) to 6.1 min (at most 128 atoms, 13 faces) on 16 vCPUs, summing to 14 min.", "r²SCAN relaxation in a fixed cell (17 atoms, 16 k-points, cell with vacuum, 5 steps): 31 s on 4 vCPUs (AMD EPYC).", "r²SCAN relaxation in a fixed cell, 7 runs (cell with vacuum): from 55 s (34 atoms, 16 k-points, 6 steps) to 1.7 h (170 atoms, 4 k-points, 15 steps) on 16 vCPUs, summing to 3.7 h.", "r²SCAN single point, 5 runs: from 4 s (17 atoms, 9 k-points, cell with vacuum) to 30 s (34 atoms, 25 k-points, cell with vacuum) on 4 vCPUs (AMD EPYC), summing to 61 s.", "r²SCAN single point, 9 runs: from 21 s (34 atoms, 36 k-points) to 20 min (170 atoms, 6 k-points, cell with vacuum) on 16 vCPUs, summing to 63 min.", "r²SCAN single point with band energies, 4 runs (cell with vacuum): from 26 s (34 atoms, 25 k-points, bands at 23 k-points) to 95 min (170 atoms, 6 k-points, bands at 17 k-points) on 16 vCPUs, summing to 2.4 h.", "r²SCAN single point with band energies (17 atoms, 25 k-points, bands at 1 k-point): 4 s on 4 vCPUs (AMD EPYC).", "HSE06 single point with band energies (17 atoms, 25 k-points, bands at 1 k-point): 28 s on 16 vCPUs (AMD EPYC).", "HSE06 single point, 2 runs (cell with vacuum): 27 s (17 atoms, 9 k-points) and 1.8 h (85 atoms, 3 k-points) on 16 vCPUs (AMD EPYC).", "Together these used 147 vCPU-hours.", "These runs were for 4 cuts of its faces together."]}}